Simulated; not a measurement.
{"formula": "EuZnAsH", "space_group": "P3m1", "property": "band gap", "method": {"name": "HSE06, without phonons or spin–orbit coupling", "program": "our DFT code", "known_error": "In our tests on three rock-salt chalcogenides of divalent europium, HSE06's gap was 1 to 1.5 eV narrower than the measured one, and we have no test on its other compounds."}, "notes": ["The least direct gap is taken within one spin.", "With divalent europium this gap depends on the code: VASP's is usually about 0.3 eV narrower than our DFT code's.", "HSE06 with spin–orbit coupling isn't set up here for magnets.", "The remaining notes are on the crystal's structure and ground state.", "r²SCAN can make the volume of a compound of divalent Eu 5% too small.", "r²SCAN puts europium's filled 4f states too high, so the real gap may be much wider than r²SCAN's.", "r²SCAN can choose the wrong magnetic order, or give one to a crystal that really has none."], "caution": "The crystal's structure or ground state is in some doubt; see the notes after the results.", "values": {"band_gap_eV": 1.04, "gap_type": "indirect", "valence_top_at": "A", "conduction_bottom_at": "Γ", "least_direct_gap_eV": 1.38, "least_direct_gap_at": "A", "band_gap_with_spin_orbit_eV": null}, "structure": {"cell": {"a": 4.176, "c": 4.646}, "sites": [["Eu", "1a", 0, 0, 0], ["Zn", "1b", "1/3", "2/3", 0.4467], ["As", "1c", "2/3", "1/3", 0.5559], ["H", "1b", "1/3", "2/3", 0.0747]], "relaxed_in": "r²SCAN", "starting_structure": "a guess, made by putting other elements into another crystal's structure, and relaxing or resizing it with learned potentials"}, "ground_state": {"method": "r²SCAN", "program": "our DFT code", "energy_above_hull_meV_per_atom": 0, "band_gap_eV": 0.18, "magnetic_order": "ferromagnetic"}, "notes_on_the_results": {"notes": ["Both edges belong to the majority spin.", "The remaining notes are on the crystal's structure and ground state.", "The gap depends on the magnetic order: on the k-points of the final runs in r²SCAN, an order with opposed spins at +7.4 meV per Eu has a gap about 0.3 eV wider than the given order's."]}, "run_times": {"this_property": ["Our DFT code, HSE06 single point with band energies (4 atoms, 5×5×5 k-mesh, bands at 9 k-points, spin-polarised): 27 s on 16 vCPUs (Intel Xeon)."]}}